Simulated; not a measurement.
{"formula": "TlCeNbO5", "space_group": "C2/c", "property": "band gap", "method": {"name": "HSE06, without phonons or spin–orbit coupling, but for the values that name the coupling", "program": "dft", "known_error": "In our three tests on gaps that end in an empty f level, HSE06 without spin–orbit coupling lay 0 to 1.1 eV above the measured optical gap."}, "notes": ["HSE06's band edges were sought on its k-mesh, at points where the ground state's bands lie at or near their edges, and where its own levels pointed to a narrower gap. So a place that symmetry doesn't fix is usually taken from those bands, and is only rough.", "The change that spin–orbit coupling makes to the gap is from HSE06 made self-consistent with it.", "Coordinates of k are in the reciprocal axes of the conventional cell."], "structure": {"cell": {"a": 7.721, "b": 10.345, "c": 8.082, "beta": 114.99}, "sites": [["Tl", "4e", 0, 0.3198, 0.25], ["Ce", "4a", 0, 0, 0], ["Nb", "4e", 0, 0.6878, 0.25], ["O", "4e", 0, 0.0655, 0.25], ["O", "8f", 0.091, 0.2076, 0.6162], ["O", "8f", 0.1933, 0.4168, 0.9056]], "relaxed_in": "r²SCAN", "starting_structure": "a calculated one from the Alexandria database"}, "values": {"band_gap_eV": 3.46, "gap_type": "indirect", "valence_top_at": "near k = (0.41, 0.38, 0.31)", "conduction_bottom_at": "Γ", "least_direct_gap_eV": 3.5, "least_direct_gap_at": "zone-boundary point k = (0.5, 0.5, 0)", "band_gap_with_spin_orbit_eV": 3.34, "least_direct_gap_with_spin_orbit_eV": 3.38}, "ground_state": {"method": "r²SCAN", "program": "dft", "energy_above_hull_meV_per_atom": 101, "band_gap_eV": 2.16, "band_gap_with_spin_orbit_eV": 2.05, "magnetic_order": "none"}, "run_times": {"this_property": ["HSE06 single point with band energies, 2 runs (16 atoms): 48 s (18 k-points, bands at 2 k-points) and 4.3 min (45 k-points, bands at 6 k-points) on 16 vCPUs (Intel Xeon).", "HSE06+SOC single point with band energies (16 atoms, 18 k-points, bands at 2 k-points): 7.5 min on 16 vCPUs (Intel Xeon).", "Together these used 3.4 vCPU-hours."]}}